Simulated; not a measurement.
{"formula": "AcCl3", "space_group": "P6_3/m", "property": "point defect", "of": {"defect": "Ac vacancy"}, "method": {"name": "HSE06 supercell at one k-point, with the atoms held where r²SCAN+rVV10 left them after a search in PBEsol, and corrected for its size", "program": "VASP 6.6.1, with our DFT code for the band gap and the permittivities, and pydefect 0.10.1 for the correction", "known_error": "This sort of defect wasn't checked systematically, but donors' levels deeper than 0.1 eV were 0.3 eV from measured ones on average, and anion vacancies' 0.5 eV; it binds localised holes less deeply than our study in r²SCAN, by up to 2 eV in the widest gaps."}, "notes": ["Charges from +3 to −3 were calculated, in a supercell of 48 atoms whose images lie 11.9 Å apart. There, at one mean-value k-point, away from Γ, VASP relaxed 49 defect structures with PBEsol, and then, with r²SCAN+rVV10, the best at each charge that the defect held. A relaxation stops, often at its first step in the second functional, once it is predicted to gain under 4 meV more in the first or 8 meV in the second, and that gain is counted. One that runs out of steps may have up to 50 meV left. The size correction (after Kumagai and Oba) uses a static permittivity of 7.0 to 9.3 by axis.", "Only the nearest neighbours are listed, so longer bonds may be left out.", "The remaining notes are on the crystal's structure and ground state.", "The gap of a halide in r²SCAN+rVV10 is typically 25 to 35% too narrow, by our tests."], "caution": "Some of these results are doubtful; see the notes after them.", "structure": {"cell": {"a": 7.615, "c": 4.553}, "sites": [["Ac", "2c", "1/3", "2/3", 0.25], ["Cl", "6h", 0.3861, 0.0867, 0.25]], "relaxed_in": "r²SCAN+rVV10", "starting_structure": "a measured one from the Crystallography Open Database"}, "values": {"host_band_gap_eV": 6.37, "stable_charges": [3, 1, -1, -3], "transition_levels": [{"charges": "+3/+1", "above_valence_band_eV": 0.52, "below_conduction_band_eV": 5.85}, {"charges": "+1/-1", "above_valence_band_eV": 1.38, "below_conduction_band_eV": 4.99}, {"charges": "-1/-3", "above_valence_band_eV": 2.01, "below_conduction_band_eV": 4.36}]}, "ground_state": {"method": "r²SCAN+rVV10", "program": "our DFT code", "energy_above_hull_meV_per_atom": 0, "magnetic_order": "none"}, "notes_on_the_results": {"notes": ["VASP then ran HSE06 on seven of the defect's structures and on the perfect cell, with the atoms held. Those are the states that were stable in r²SCAN or might become so, and the hybrid hasn't tested any other charge. The valence-band top is the perfect cell's highest level, moved by r²SCAN's step from its k-point to the true top, and the gap of 6.4 eV is HSE06's by our DFT code. These values leave out spin–orbit coupling, which narrows the ground state's gap by 0.05 eV.", "As the Fermi level rises through the gap, the defect's charge goes from +3 to +1, then −1, then −3. (+3/+1) lies 0.52 eV above the valence-band top and 5.85 eV below the conduction-band bottom. It takes more than one electron at once (negative U), and there the charge +2 lies 0.12 eV higher. (+1/−1) lies 1.38 eV above the valence-band top and 4.99 eV below the conduction-band bottom. It takes more than one electron at once (negative U), and there the charge 0 lies 0.23 eV higher. (−1/−3) lies 2.01 eV above the valence-band top and 4.36 eV below the conduction-band bottom. It takes more than one electron at once (negative U), and there the charge −2 lies 0.20 eV higher.", "Counting from the valence-band top, the study from r²SCAN+rVV10's energies, in the same gap, has (+3/+2) at 0.41 eV; (+2/+1) at 0.53 eV; (+1/−1) at 1.36 eV; (−1/−2) unsettled at 1.40 eV; (−2/−3) at 2.56 eV. That study's energy at a charge of −2 isn't plain r²SCAN's, whose self-interaction tends to spread a carrier. The trapped hole's energy is taken from its orbital, as calculated in the same structure without that carrier.", "At a charge of −3, its 9 nearest Cl (at first 3.02 to 3.04 Å away) move about 0.1 Å outwards. At a charge of −1, one Cl atom nearby moves 1.9 Å towards the site, and then has 2 Cl at 2.20 to 2.43 Å. At a charge of +1, one Cl atom nearby moves 2.0 Å towards the site, and then has 2 Cl at 2.23 to 2.37 Å, while one other Cl atom moves 1.7 Å away from the site, and 5 atoms have between them formed 3 Cl–Cl bonds of 2.17 to 2.37 Å. At a charge of +3, one Cl atom nearby moves 2.5 Å, and then has 1 Cl at 2.47 Å, while 3 other Cl atoms move 1.4 to 2.0 Å, and 6 atoms have between them formed 3 Cl–Cl bonds of 2.13 to 2.18 Å.", "With self-interaction taken out, the study in r²SCAN traps a hole 2.56 eV from the valence-band top, at a charge of −2. Methods can differ by half an eV or more on such a carrier, even on one structure.", "At a charge of +3 and +1 at least one starting structure didn't settle, or rearranged the whole cell, and is left out. At a charge of −1 or above, the vacancy's holes can bond the anions around it in many ways. So further starting structures brought those anions together, or moved one towards the empty site. The most promising new structures, if any, were also relaxed in r²SCAN+rVV10, and count where it finds them clearly lower. A still lower one isn't ruled out.", "In the study in r²SCAN, the last hole at a charge of +3 is bound hardly more deeply, if at all, than one that traps itself in the perfect crystal, which gains 0.78 eV with its self-interaction avoided. So it may belong or pass to the host, and that charge may not be stable. HSE06 often makes so wide a gap too narrow, by a few tenths of an eV or, in the widest, by over 2 eV, so levels may lie further from one edge or both than is given, and one just inside the true gap may be missed.", "The remaining notes are on the crystal's structure and ground state.", "Learned potentials relaxed some other structures of this formula and put them higher, and DFT didn't calculate them, so one may still be lower."]}, "run_times": {"this_property": ["Our DFT code, r²SCAN single point, 2 runs (8 atoms): 4 s (45 k-points) and 9 s (200 k-points) on 4 vCPUs (AMD EPYC).", "Our DFT code, r²SCAN single point with band energies, 3 runs (8 atoms): from 4 s (45 k-points, bands at 11 k-points) to 10 s (112 k-points, bands at 4 k-points) on 4 vCPUs (AMD EPYC), summing to 23 s.", "Our DFT code, HSE06 single point with band energies (8 atoms, 36 k-points, bands at 1 k-point): 40 s on 16 vCPUs (AMD EPYC).", "Our DFT code, r²SCAN DFPT Γ-point phonons, permittivity and Born charges with their ground state (8 atoms, 45 k-points, 96-point k-mesh for the field's response in a reduced basis, 640-point k-mesh for the sum of the electric susceptibility): 2.0 min on 16 vCPUs (AMD EPYC).", "pydefect, finite-size charge corrections, 72 runs: 2 to 3 s each on 4 vCPUs, summing to 2.5 min.", "Its runs, timed or not, include those on the perfect crystal, and the semilocal search for the defect's structures."]}}